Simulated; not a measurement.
{"formula": "BaAu6Al", "space_group": "R-3m", "property": "optical response and colour of a metal", "method": {"name": "r²SCAN", "program": "dft", "known_error": "In our tests on 21 metals, its reflectance near 633 nm missed the measured one by 4 percentage points in the median, but by 19 to 28 in copper, TiN and AuAl₂, and in an earlier test by 38 in VN."}, "notes": ["The spectrum is that of independent particles, without local fields or spin–orbit coupling. The free electrons' damping isn't calculated, but taken as 0.1 eV. The transitions between bands are smeared by 0.1 eV, and their lifetimes, which would smooth peaks and dips, are left out.", "A reflectance is a flat surface's at normal incidence, and the colour is that of its mirror reflection in daylight. They and ε are means over polarisations. The film is free-standing and has that mean ε, and the sunlight is AM1.5G. The sphere is far smaller than the wavelength, and a value for a range is a mean over photon energy. The dip is the lowest clear local minimum from 390 to 750 nm, and its place is only rough.", "r²SCAN puts the filled d bands of Au too high, so any transitions from them begin too low, in a true metal by some tenths of an eV.", "The lowest plasmon is taken as the first energy at which ε₁ rises through zero with an ε₂ under 2, or under 5 if that zero is sharp."], "structure": {"cell": {"a": 6.891, "c": 13.143}, "sites": [["Ba", "3a", 0, 0, 0], ["Au", "18h", 0.1341, 0.8659, 0.2312], ["Al", "3b", 0, 0, 0.5]], "relaxed_in": "r²SCAN", "starting_structure": "a calculated one from the Alexandria database"}, "values": {"unscreened_plasma_energy_of_free_electrons_eV": 4.39, "least_unscreened_plasma_energy_over_polarisations_eV": 2.28, "polarisation_of_plasmon_and_onset": "across c", "lowest_plasmon_eV": null, "interband_onset_eV": null, "reflectance_percent": {"450 nm": 55, "550 nm": 63, "633 nm": 61, "650 nm": 61}, "permittivity_at_633_nm": {"ε1": -4.8, "ε2": 22}, "dip_in_reflectance": {"wavelength_nm": 740, "reflectance_percent": 57}, "interband_ε2": {"0.5 eV": 95, "0.75 eV": 39, "1 eV": 19, "1.25 eV": 22, "1.5 eV": 19, "2 eV": 21, "3 eV": 9.0, "5 eV": 4.8}, "plasmonic_quality_−ε1/ε2_at_633_nm": 0.22, "colour_CIELAB": {"L*": 83, "a*": -1, "b*": 6, "C*": 6}, "sunlight_absorbed_by_an_opaque_piece_percent": 38, "daylight_through_a_10_nm_film_percent": 26, "width_of_hyperbolic_range_eV": 0.0, "absorption_of_a_small_sphere_in_water_um2_per_um3": {"400 to 700 nm": 21, "700 to 1350 nm": 5.7}, "mean_interband_ε2_from_800_to_2500_nm": 33}, "ground_state": {"method": "r²SCAN", "program": "dft", "energy_above_hull_meV_per_atom": 51, "magnetic_order": "none"}, "notes_on_the_results": {"notes": ["The free electrons' plasma energy is 4.39 eV (5.1 across c and 2.3 along c). The plasmon is given for light polarised across c, where the crystal conducts best. That polarisation's ε₁ first rises through zero at 7.83 eV, but with an ε₂ of 2.6 that is too damped to count as a plasmon. With such a loss a zero counts only if its width is under a fifth of its energy, and this one's width is more than that energy. That polarisation has no plasmon up to 21 eV.", "Up to 8 eV, the mean ε₂ of the transitions between bands has a local peak of 99 at 0.4 eV. For light polarised across c, the ε₂ of the transitions between bands is already over 1 at 0.3 eV, the lowest energy that is looked at, so no onset is given.", "At 633 nm, by axis, ε is −9.4 + 19i across c and 4.5 + 27i along c. Depending on the polarisation, it reflects 64% across c and 56% along c, a contrast of 8 points.", "The absorption of a small sphere of it in water has no strong, clear peak between 0.5 and 5 eV, but rises to 81 μm² per μm³ by 5 eV. The sphere's plasmon needs ε₁ near −3.5 and a small ε₂.", "From 1.06 eV to 2.07 eV, ε₁ is negative for one polarisation and positive for another, and that is the widest of several such stretches. But to count as hyperbolic it has to be larger in size than ε₂ in both, and no such range is 0.05 eV wide. Within that stretch it comes nearest at 1.36 eV, where ε is −14 + 23i across c and 11 + 17i along c."]}, "run_times": {"this_property": ["r²SCAN single point with independent-particle optics (8 atoms, 400 k-points, 122 bands, k·p interpolation between the k-points): 85 s on 4 vCPUs (AMD EPYC)."]}}